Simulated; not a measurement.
{"formula": "Rb2BaHg2S4", "space_group": "C2/m", "property": "spin–orbit splittings at the band edges", "method": {"name": "r²SCAN with spin–orbit coupling", "program": "dft", "known_error": "In our tests on 11 semiconductors with no atom heavier than tellurium, r²SCAN's split-off energies were typically 5% under the measured ones (in Carrier and Wei, arXiv:cond-mat/0403409), while its gaps are usually too narrow, and its spin splittings have had only one test against measurement (Sakano et al., arXiv:1205.3005)."}, "notes": ["The bands, and so the gap, were made self-consistent with spin–orbit coupling, with no atom moved.", "The crystal has an inversion, which with time reversal keeps every level twofold, so no band's spins are split.", "Coordinates of k are in the reciprocal axes of the conventional cell.", "The remaining notes are on the crystal's structure and ground state.", "The gap in r²SCAN+rVV10 is typically 20 to 30% too narrow, by our tests."], "structure": {"cell": {"a": 16.564, "b": 4.312, "c": 8.017, "beta": 110.87}, "sites": [["Rb", "4i", 0.1262, 0, 0.5527], ["Ba", "2a", 0, 0, 0], ["Hg", "4i", 0.3322, 0, 0.0173], ["S", "4i", 0.2113, 0, 0.1845], ["S", "4i", 0.4757, 0, 0.2573]], "relaxed_in": "r²SCAN+rVV10", "starting_structure": "a calculated one from the Alexandria database"}, "values": {"r²SCAN_gap_without_the_coupling_eV": 1.48, "r²SCAN_gap_with_the_coupling_eV": 1.47, "valence_top_at": "near k = (0, 0.14, 0)", "conduction_bottom_at": "Γ", "valence_spin_splitting_meV": 0, "valence_spin_splitting_coefficient_α_eV_Å": 0, "conduction_spin_splitting_meV": 0, "conduction_spin_splitting_coefficient_α_eV_Å": 0}, "ground_state": {"method": "r²SCAN+rVV10", "program": "dft", "energy_above_hull_meV_per_atom": 43, "magnetic_order": "none"}, "notes_on_the_results": {"notes": ["Without the coupling, neither edge is a threefold level that lies clear of the other bands, so no split-off energy is given."]}, "run_times": {"this_property": ["r²SCAN single point, 2 runs (9 atoms): 5 s (36 k-points) and 16 s (160 k-points) on 4 vCPUs (Intel Xeon).", "r²SCAN single point with band energies, 3 runs (9 atoms, 36 k-points): from 13 s (bands at 15 k-points) to 20 s (bands at 85 k-points) on 4 vCPUs (Intel Xeon), summing to 49 s.", "r²SCAN+SOC single point with band energies (9 atoms, 36 k-points, with a search for the band edges over many further k-points): 10 s on 16 vCPUs (Intel Xeon).", "Together these used 7.3 vCPU-minutes."]}}